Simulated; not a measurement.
{"reaction": "Al(OEt)3 + NH3 → Al(NH2)(OEt)2 + EtOH", "what": "Exchange of OEt in triethoxoaluminium with NH3, in the gas", "ligands": {"OEt": "ethoxo", "NH2": "amido"}, "about": "Each species is calculated as one uncharged molecule in vacuum, in its lowest form found, whatever its form in a real solid, liquid or vapour. Molecules are chosen to fill series, and some have never been made.", "series": ["Exchange of OEt in M(OEt)3 with NH3, in the gas", "Exchange of X in AlX3 with NH3, in the gas", "Exchange of OEt in Al(OEt)3 with a co-reactant, in the gas"], "method": {"program": "The DFT code, in Gaussian basis sets, with all electrons and scalar relativity (X2C).", "structures": "Shapes, conformers and spins were searched with the learned potential OrbMol-v2. The lowest few of each spin were then relaxed in PBE0-D3(BJ), which also gave the harmonic vibrations. That used x2c-TZVPPall on C and H, and the energies' basis on other atoms.", "energies": "Single points on those structures, each with a search for lower electronic states, in x2c-TZVPPall (quadruple zeta from K on) with added diffuse functions, and with no counterpoise correction. Open shells are unrestricted, and so is a singlet where that lowers it. Each species has the spin that is lowest in ωB97M-V, which is the main method. ωB97M(2) is a double hybrid.", "CCSD(T)": "On restricted Hartree–Fock orbitals, in x2c-TZVPPall, plus MP2's change on going to x2c-QZVPPall with added diffuse functions. Hf to Hg instead have cc-pwCVTZ-PP and cc-pwCVQZ-PP, with core potentials. The valence is correlated, with any shells just under it, and the rest is frozen. It isn't extrapolated to a complete basis.", "thermal_terms": "An ideal gas at 1 bar, of rigid rotors with PBE0-D3(BJ)'s unscaled harmonic vibrations. The entropy of modes under about 100 cm⁻¹ is damped by Grimme's formula. Only one conformer counts, so entropies and free energies of floppy molecules are rough. All the methods share these terms, and the spin–orbit shift.", "charges_and_bond_orders": "Intrinsic charges and spin populations come from the DFT code's own form of intrinsic atomic orbitals, and bond orders are Wiberg–Mayer indices in similar orbitals.", "spin_orbit_coupling": "Only degenerate radicals' first-order lowering is counted, from their PBE0 orbitals, or for a free atom from the DFT code's built-in PBE atom."}, "check_against_measurements": "This reaction counts as unchecked, as the check had too few cases like it. On 30 measured exchange enthalpies (nearly all the mean, per ligand, of replacing all of a centre's halides, methyls or hydrides with HF or water), ωB97M-V is off by a mean of 5 kJ/mol (11%), and passes the marks that were set beforehand.", "check_of_the_search": "Of 139 random reactions that were searched again, with 2.5 times the effort and other random starts, 0 of 263 species and 2 of 32 saddles came out over 4 kJ/mol lower. The largest fall in a barrier was 41 kJ/mol (13%). The reaction enthalpies moved by a mean of 0.1 kJ/mol (0.04%). That leaves out 1 whose repeat hadn't ended.", "products_less_reactants": {"enthalpy_at_298_K_kJ_per_mol": {"ωB97M-V": 43.9, "PBE0-D3(BJ)": 42.1, "r²SCAN-D4": 45.6, "ωB97M(2)": 44.2, "CCSD(T)": 45.5}, "agreement": "The 5 values agree on its sign. They span 4 kJ/mol, or 8% of ωB97M-V's.", "its_parts_kJ_per_mol": {"ωB97M-V electronic energy": 45.5, "spin–orbit shift": 0.0, "PBE0-D3(BJ) zero-point energy": 1.0, "heating to 298 K": -2.6}, "PBE0-D3(BJ)_entropy_at_298_K_J_per_mol_K": 34, "ωB97M-V_Gibbs_energy_at_1_bar_kJ_per_mol": {"298 K": 34, "500 K": 25, "700 K": 15}, "D3(BJ)_dispersion's_part_of_PBE0's_value_kJ_per_mol": 3.5}, "barrier": {"path": "One step, in the reactant's spin, in which one molecule of the co-reactant binds to the centre, and passes a hydrogen to the leaving ligand's donor atom. No other mechanism was searched, and one may be faster. Any complex of the two reactants isn't calculated here. Where a Lewis acid meets a base such as NH3 or H2O, the barrier from their complex can be higher by 100 kJ/mol or more.", "search": "It's the lowest found in 48 tries with the learned potential OrbMol-v2, refined in PBE0-D3(BJ). Only the potential's own saddle, which lies close by, was followed downhill to both sides.", "check_against_measurements": "This kind of step is unchecked, as the check had no such case. A check on 9 measured activation energies (of β-hydride elimination from alkyls of B, Al and Ga, and of the decay of SiH4, Si2H6 and GeH4) missed its marks, as only 5 gave a saddle in PBE0. With ωB97M-V added for such saddles, 9 of the same cases give one, and ωB97M-V is off by a mean of 10 kJ/mol (6.3%), and most on Si2H6, whose saddle lies under its products. Its changes between like molecules are 83% off, and too few are clear for a verdict.", "notes": ["The saddle lies below the separate reactants, which first bind to each other.", "In enthalpy the saddle lies below the separate products, so parting those takes more than this barrier."], "from_the_separate_reactants_to_the_saddle_without_tunnelling": {"enthalpy_at_298_K_kJ_per_mol": {"ωB97M-V": -35.2, "PBE0-D3(BJ)": -45.5, "r²SCAN-D4": -46.7, "ωB97M(2)": -32.2, "CCSD(T)": -33.4}, "agreement": "The 5 values agree on its sign. They span 15 kJ/mol, or 41% of ωB97M-V's.", "its_parts_kJ_per_mol": {"ωB97M-V electronic energy": -28.7, "spin–orbit shift": 0.0, "PBE0-D3(BJ) zero-point energy": -0.9, "heating to 298 K": -5.7}, "PBE0-D3(BJ)_entropy_at_298_K_J_per_mol_K": -162, "ωB97M-V_Gibbs_energy_at_1_bar_kJ_per_mol": {"298 K": 13, "500 K": 46, "700 K": 78}, "D3(BJ)_dispersion's_part_of_PBE0's_value_kJ_per_mol": -14.1}, "saddle_in_PBE0-D3(BJ)": {"imaginary_wavenumber_cm⁻¹": 971, "breaking": [{"bond": "N–H", "length_Å": 1.404, "order": 0.36}, {"bond": "Al–O", "length_Å": 1.874, "order": 0.41}], "forming": [{"bond": "O–H", "length_Å": 1.15, "order": 0.46}, {"bond": "Al–N", "length_Å": 1.893, "order": 0.56}], "moving_hydrogen's_intrinsic_charge_e": 0.36, "centre's_intrinsic_charge_e": 1.39, "atoms_Å": "Al 0.000 0.000 0.000; C 2.327 0.182 -2.887; C 2.134 0.956 -1.600; O 0.802 0.934 -1.181; H 1.682 0.583 -3.671; H 3.363 0.242 -3.228; H 2.076 -0.872 -2.745; H 2.803 0.549 -0.828; H 2.438 1.999 -1.754; C -1.900 -0.624 -2.932; C -2.328 0.292 -1.814; O -1.776 -0.147 -0.580; H -0.816 -0.592 -3.055; H -2.357 -0.311 -3.872; H -2.202 -1.652 -2.726; H -2.000 1.316 -2.021; H -3.416 0.294 -1.711; C 0.603 -3.263 -0.927; C 1.408 -2.479 0.089; O 0.691 -1.415 0.634; H 1.175 -4.115 -1.304; H 0.333 -2.635 -1.780; H -0.319 -3.636 -0.477; H 1.710 -3.145 0.906; H 2.337 -2.122 -0.379; N -0.928 0.995 1.316; H -1.830 0.540 0.341; H -1.032 0.629 2.252; H -0.782 1.992 1.377"}}, "rates": {"method": "Transition-state theory for this one path, with no tunnelling or recrossing, for a free precursor molecule in 100 Pa of the co-reactant. It's capped where the step or its reverse would outrun the collisions of hard spheres 5 Å across. Where the two bind by over about 90 kJ/mol, most of the precursor can be held as their complex, and reacts more slowly than this. It's the forward rate alone, in the high-pressure limit, so a small molecule at a reactor's pressure can be far slower, and a surface far faster. The rates aren't checked against measurements, and an error of 10 kJ/mol changes one 8-fold at 300 °C. The methods share their entropies, whose error can be tenfold too, and isn't in the spread.", "200 °C": {"log10_of_the_rate_per_s": {"ωB97M-V": 4.0, "PBE0-D3(BJ)": 4.2, "r²SCAN-D4": 3.8, "ωB97M(2)": 3.9, "CCSD(T)": 3.8}, "spread_across_methods_in_powers_of_ten": 0.4, "in_ωB97M-V": {"set_by": "the products' parting", "ΔH_kJ_per_mol": 44, "log10_of_the_prefactor_of_exp(−ΔH/RT)_per_s": 8.8}}, "300 °C": {"log10_of_the_rate_per_s": {"ωB97M-V": 4.8, "PBE0-D3(BJ)": 5.0, "r²SCAN-D4": 4.7, "ωB97M(2)": 4.6, "CCSD(T)": 4.7}, "spread_across_methods_in_powers_of_ten": 0.5, "in_ωB97M-V": {"set_by": "the saddle", "ΔH_kJ_per_mol": -34, "log10_of_the_prefactor_of_exp(−ΔH/RT)_per_s": 1.7}}, "400 °C": {"log10_of_the_rate_per_s": {"ωB97M-V": 4.5, "PBE0-D3(BJ)": 5.3, "r²SCAN-D4": 5.3, "ωB97M(2)": 4.2, "CCSD(T)": 4.3}, "spread_across_methods_in_powers_of_ten": 1.1, "in_ωB97M-V": {"set_by": "the saddle", "ΔH_kJ_per_mol": -33, "log10_of_the_prefactor_of_exp(−ΔH/RT)_per_s": 1.9}}}, "species": [{"species": "Al(OEt)3", "name": "triethoxoaluminium", "formula": "C6H15AlO3", "spin": "singlet", "starts_relaxed": {"by the learned potential": 48, "by DFT, until clearly higher": 3}, "in_PBE0-D3(BJ)": {"bonds_to_the_centre": [{"ligand": "OEt", "count": 3, "distances_Å": {"Al–O": 1.681}, "bond_order": 0.79, "relaxed_force_constant_N_per_m": 406, "ligand's_intrinsic_charge_e": -0.49}], "angles_degrees": {"O–Al–O": [120]}, "centre's_charge_e": {"intrinsic": 1.46, "Bader": 2.52}, "dipole_moment_D": 0.33, "highest_filled_level_eV": -7.86, "orbital_gap_eV": 7.45, "zero_point_energy_kJ_per_mol": 557.6, "entropy_at_298_K_J_per_mol_K": 498, "strongest_harmonic_infrared_bands_[cm⁻¹,km/mol]": [[775, 151], [1177, 171], [1206, 842], [3014, 214], [3122, 184]], "atoms_Å": "Al 0.000 0.000 0.000; C 3.051 0.035 -1.474; C 2.392 1.256 -0.869; O 0.999 1.114 -0.765; H 2.645 -0.167 -2.467; H 4.129 0.186 -1.570; H 2.886 -0.842 -0.844; H 2.826 1.460 0.117; H 2.590 2.134 -1.493; C -2.267 0.768 -2.423; C -2.496 0.953 -0.939; O -1.670 0.118 -0.168; H -1.240 1.032 -2.688; H -2.941 1.404 -3.002; H -2.446 -0.270 -2.711; H -2.333 2.003 -0.668; H -3.535 0.716 -0.689; C -0.558 -3.284 0.720; C 0.101 -2.293 1.655; O 0.665 -1.209 0.963; H -0.961 -4.133 1.278; H 0.164 -3.663 -0.006; H -1.382 -2.811 0.181; H -0.630 -1.936 2.390; H 0.904 -2.784 2.214"}}, {"species": "NH3", "name": "ammonia", "formula": "H3N", "smiles": "N", "spin": "singlet"}, {"species": "Al(NH2)(OEt)2", "name": "amidodiethoxoaluminium", "formula": "C4H12AlNO2", "spin": "singlet", "starts_relaxed": {"by the learned potential": 40, "by DFT, until clearly higher": 3}, "in_PBE0-D3(BJ)": {"bonds_to_the_centre": [{"ligand": "NH2", "count": 1, "distances_Å": {"Al–N": 1.76}, "bond_order": 0.9, "relaxed_force_constant_N_per_m": 404, "ligand's_intrinsic_charge_e": -0.42}, {"ligand": "OEt", "count": 2, "distances_Å": {"Al–O": 1.682}, "bond_order": 0.79, "relaxed_force_constant_N_per_m": 404, "ligand's_intrinsic_charge_e": -0.49}], "angles_degrees": {"N–Al–O": [118, 122], "O–Al–O": [120]}, "centre's_charge_e": {"intrinsic": 1.41, "Bader": 2.5}, "dipole_moment_D": 1.21, "highest_filled_level_eV": -7.28, "orbital_gap_eV": 6.78, "zero_point_energy_kJ_per_mol": 438.7, "entropy_at_298_K_J_per_mol_K": 454, "strongest_harmonic_infrared_bands_[cm⁻¹,km/mol]": [[787, 114], [859, 107], [1212, 598], [3044, 102], [3119, 104]], "atoms_Å": "Al 0.000 0.000 0.000; N -1.145 -1.271 -0.412; H -1.207 -1.732 -1.304; H -1.849 -1.624 0.213; C 2.157 1.161 2.339; C 0.714 1.603 2.228; O -0.076 0.672 1.540; H 2.744 1.890 2.904; H 2.224 0.198 2.850; H 2.604 1.062 1.347; H 0.286 1.731 3.228; H 0.665 2.581 1.733; C 2.339 -1.087 -2.398; C 1.523 0.188 -2.397; O 1.145 0.566 -1.103; H 3.230 -0.968 -1.779; H 1.757 -1.922 -2.000; H 2.655 -1.346 -3.411; H 2.112 1.004 -2.829; H 0.641 0.063 -3.040"}}, {"species": "EtOH", "name": "ethanol", "formula": "C2H6O", "smiles": "CCO", "spin": "singlet"}], "run_times": ["search over shapes, conformers and spins, with the learned potential OrbMol-v2, 4 runs (4 to 25 atoms): 11 to 200 s each on 4 vCPUs (AMD EPYC, Intel Xeon).", "PBE0-D3(BJ) relaxations and vibrations, in the DFT code, 2 runs (20 to 25 atoms): 192 to 287 s each on 8 vCPUs (AMD EPYC).", "single points in four functionals, with PBE0's charges and bond orders, in the DFT code, 2 runs (20 to 25 atoms): 86 to 148 s each on 8 vCPUs (AMD EPYC).", "PBE0-D3(BJ) relaxations and vibrations, in the DFT code, 2 runs (4 to 9 atoms): 7 to 13 s each on 4 vCPUs (AMD EPYC).", "single points in four functionals, with PBE0's charges and bond orders, in the DFT code, 2 runs (4 to 9 atoms): 15 to 28 s each on 4 vCPUs (AMD EPYC).", "CCSD(T) in a triple-zeta basis, and MP2 in a quadruple-zeta one, in the DFT code, 2 runs (25 to 29 atoms): 25 to 39 s each on one H200.", "CCSD(T) in a triple-zeta basis, and MP2 in a quadruple-zeta one, in the DFT code (4 atoms): 3 s on 4 vCPUs (AMD EPYC).", "CCSD(T) in a triple-zeta basis, and MP2 in a quadruple-zeta one, in the DFT code (20 atoms): 355 s on 16 vCPUs (AMD EPYC).", "CCSD(T) in a triple-zeta basis, and MP2 in a quadruple-zeta one, in the DFT code (9 atoms): 7 s on 8 vCPUs (AMD EPYC).", "search for the saddle point, with the learned potential OrbMol-v2 (29 atoms): 1,196 s on 4 vCPUs (AMD EPYC).", "PBE0-D3(BJ) saddle search and vibrations, in the DFT code (29 atoms): 124 s on 16 vCPUs (AMD EPYC).", "single points in four functionals, with PBE0's charges and bond orders, in the DFT code (29 atoms): 101 s on 16 vCPUs (AMD EPYC)."]}